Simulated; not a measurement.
{"formula": "MgZnO2", "space_group": "Pna2_1", "property": "core-level shift in X-ray photoemission", "of": {"line": "Zn 2p", "reference": "zinc, in space group 194"}, "method": {"name": "r²SCAN without spin–orbit coupling, with a core electron taken out of one atom in a supercell of 64 atoms, and the valence electrons relaxed (ΔSCF). Our own script subtracts the reference crystal's result", "program": "VASP 6.6.1, with our DFT code and pydefect 0.10.1 for a charged supercell's images", "known_error": "In our tests on 16 lines of oxides with a gap, 11 shifts were 0.4 to 1.5 eV above the measured ones, by 1.1 on average, and the others, which were Ti's and those of the narrow-gap Bi₂O₂Se, were up to 0.8 below them."}, "notes": ["The hole leaves the supercell charged. The screening part includes a correction of +0.67 eV for its periodic images, with the electrons' permittivity of 3.3 to 3.4 that our DFT code gives in r²SCAN.", "Counted from the valence band's top, as the known error's measurements of such crystals are too, a shift tells as much of that top as of the atom's charge. Counted from the Fermi level, as most spectra are, the line would lie higher by up to that top's real distance from the conduction band. The top is r²SCAN's, whose error differs between kinds of state, so a small shift between two crystals with unlike tops may be the functional's.", "A positive shift is a higher binding energy than the reference's. The initial-state part is from the level's depth in the ground state, and the screening part is positive where the hole is screened less well than in the reference. Satellites, vibrations and surfaces are left out.", "The level's depth is from the crystal's own cell, and the screening part from two runs of the supercell with the same settings, with the hole and without. There the hole's atom is a species of its own, and the others may have softer PAW files.", "The reference was calculated at its measured structure.", "The remaining notes are on the crystal's structure and ground state.", "The gap in r²SCAN is typically 20 to 30% too narrow, by our tests."], "structure": {"cell": {"a": 5.644, "b": 6.494, "c": 5.154}, "sites": [["Mg", "4a", 0.0863, 0.1249, 0], ["Zn", "4a", 0.0825, 0.6251, -0.0002], ["O", "4a", 0.083, 0.1232, 0.6164], ["O", "4a", 0.0825, 0.6267, 0.6142]], "relaxed_in": "r²SCAN", "starting_structure": "a calculated one from the Alexandria database"}, "values": {"binding_energy_from_the_valence_band_top_eV": 1019.5, "binding_energy_shift_eV": -2.3, "initial_state_part_eV": -4.55, "screening_part_eV": 2.25, "counted_from": "the valence band's top", "reference_counted_from": "the Fermi level"}, "ground_state": {"method": "r²SCAN", "program": "our DFT code", "energy_above_hull_meV_per_atom": 52, "magnetic_order": "none"}, "run_times": {"this_property": ["Our DFT code, r²SCAN DFPT permittivity and Born charges with their ground state (16 atoms, 96 k-points, further k-points of its own for the field's response): 23 s on 16 vCPUs (AMD EPYC).", "pydefect, image-charge correction: 2 s on 4 vCPUs (AMD EPYC).", "Its runs, timed or not, include those on its reference."]}}